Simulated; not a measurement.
{"formula": "Sr2Au4SnSi3", "space_group": "P-4m2", "property": "orbital make-up of the electronic states", "method": {"name": "r²SCAN, with Löwdin's projections of the states", "program": "our DFT code", "known_error": "In our tests on 61 crystals, our DFT code and VASP agreed within 0.05 eV on a centre and 1 point on a share nine times in ten, but another choice of orbitals often changes a share by 10 to 60% of itself, and typically moves a centre by 0.1 eV, or by 0.3 for an early metal's d and 0.7 for a metal's p."}, "notes": ["Our DFT code projects the states on free atoms' orbitals, made orthogonal by Löwdin's method, and our own script averages over energy, so counts and shares are approximate.", "A shell's centre is the mean energy of the middle 80% of its filled states, over all its element's atoms, and its marks are the means around their 10% and 90% points. Its count includes its share of the bonds, so a formally empty shell has one too.", "Energies are from the Fermi level, and states are counted down to −12 eV, or −17 for Sn 5s, Sn 5p and Si 3p. A shell may have gaps between its marks, so its centre is a mean and needn't be a level. Weight in a distant band can pull a mark far out, and the centre too.", "Densities of states are of both spins, and are converged to about 5%, except beside narrow peaks and in dips. Those at the Fermi level are averaged over about 0.1 eV, so beside a steep edge they take in its tail.", "The rest of the states lies in shells that aren't named, such as most elements' outer s, or in no orbital, as between the atoms. Most metals' empty p shells aren't projected on, so their neighbours' counts and shares take in part of that weight.", "The empty d shell of Sr is projected on for the shares, and not for the counts.", "The d shell of Sr is wide enough to take in part of the neighbours' states, so its weight at the Fermi level can be too high.", "These states are calculated without spin–orbit coupling, which would split Au 5d and Sn 5p."], "values": {"filled_shells": {"Au 5d": {"electrons_per_atom": 9.6, "centre_eV": -5.33, "lower_mark_eV": -6.6, "upper_mark_eV": -3.6}, "Sn 5s": {"electrons_per_atom": 1.6, "centre_eV": -7.47, "lower_mark_eV": -10.5, "upper_mark_eV": -2.0}, "Sn 5p": {"electrons_per_atom": 2.9, "centre_eV": -3.5, "lower_mark_eV": -7.8, "upper_mark_eV": -0.6}, "Si 3p": {"electrons_per_atom": 3.3, "centre_eV": -3.31, "lower_mark_eV": -6.7, "upper_mark_eV": -0.5}}, "states_at_the_fermi_level_per_eV_per_atom": 0.34, "mean_states_per_eV_per_atom_in_ranges_from_the_fermi_level": {"−1.5 to 0 eV": 0.43, "−0.3 to 0 eV": 0.39, "0 to 0.3 eV": 0.32, "0 to 1.5 eV": 0.28}, "shares_at_the_fermi_level_percent": {"Si 3p": 40, "Sr 4d": 18, "Au 5d": 13, "Sn 5p": 10, "Sn 5s": 3, "the rest": 17}, "states_at_the_fermi_level_per_eV_per_atom_of_its_element": {"Sr 4d": 0.3, "Au 5d": 0.11, "Sn 5s": 0.089, "Sn 5p": 0.34, "Si 3p": 0.45}}, "structure": {"cell": {"a": 4.433, "c": 10.795}, "sites": [["Sr", "2g", 0, 0.5, 0.2385], ["Au", "1a", 0, 0, 0], ["Au", "1b", 0.5, 0.5, 0], ["Au", "2g", 0, 0.5, 0.6504], ["Sn", "1c", 0.5, 0.5, 0.5], ["Si", "1d", 0, 0, 0.5], ["Si", "2g", 0, 0.5, 0.8769]], "relaxed_in": "r²SCAN", "starting_structure": "a calculated one from the Alexandria database"}, "ground_state": {"method": "r²SCAN", "program": "our DFT code", "energy_above_hull_meV_per_atom": 44, "magnetic_order": "none"}, "notes_on_the_results": {"notes": ["Within 1.5 eV of the Fermi level the density of states, per eV and atom and averaged over about 0.1 eV, is highest (0.49) at −1.20 eV. Within 1.5 eV of the Fermi level it is lowest (0.16) at +1.20 eV."]}, "run_times": {"this_property": ["Our DFT code, r²SCAN single point with density of states, 2 runs (10 atoms, 256 k-points, 1,350-point k-mesh for the density of states): 27 to 28 s each on 16 vCPUs (AMD EPYC).", "Of these, the runs added for the analysis of the shells (methods run: r²SCAN) used 7.5 vCPU-minutes.", "Of these, the runs added for the analysis of the Fermi level (methods run: r²SCAN) used 7.2 vCPU-minutes.", "A calculation may also rest on runs that weren't added for it."]}}